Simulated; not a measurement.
{"formula": "La3Sc2S7", "space_group": "Cm", "property": "relaxed structure and formation energy", "method": {"name": "r²SCAN", "program": "dft", "known_error": "On compounds other than oxides and halides in our tests, it missed measured formation enthalpies by 0.06 eV per atom and volumes by 1.6% on average. Its competing phases and elements may have used any of our builds. Put on one zero, their energies agreed within 0.13 meV per atom in nine of ten, but about one magnetic run in fifty ended in another state."}, "notes": ["A learned potential took the relaxation's first steps, and DFT finished it. No distortion of lower symmetry was looked for, except any that an order of spins or orbitals brings, so the crystal may be unstable against one.", "The hull is built from a list of measured and predicted phases of these elements, in the same method. Most of those were relaxed by a learned potential and then loosely by DFT, which in a few left the potential's cell as it was.", "In our tests the cohesive energies of 22 transition metals missed by 0.4 eV per atom on average, and a compound carries its elements' errors in proportion.", "The states at the Fermi level are averaged over about 0.1 eV.", "A label such as La1 counts that element's sites, in the structure's order.", "The formation energy is relative to double hcp La, hcp Sc (ferromagnetic in r²SCAN, unlike the real metal; the moments lower that metal by about 40 meV per Sc atom) and orthorhombic S₈."], "caution": "Some of these results are doubtful; see the notes after them.", "values": {"formation_energy_eV_per_atom": -2.389, "energy_above_hull_meV_per_atom": 17, "cohesive_energy_eV_per_atom": 5.77, "band_gap_eV": 0.0, "states_at_fermi_level_per_eV_per_atom": 0.14, "unenhanced_sommerfeld_coefficient_mJ_per_K2_per_mol_of_atoms": 0.32, "density_g_per_cm3": 4.32, "volume_Å3_per_atom": 23.42, "magnetic_order": "none", "dimensions_of_bonding": 3, "is_polar": true, "nearest_neighbours_Å": {"Sc–S": 2.53, "La–S": 2.82}, "neighbours": {"La1": "6 S at 2.82 to 2.91 Å [LaS₆ octahedron, angles 82 to 99°]", "La2": "7 S at 2.89 to 3.07 Å", "La3": "8 S at 2.88 to 3.40 Å", "Sc1 and Sc2": "6 S at 2.53 to 2.70 Å [ScS₆ octahedron, angles 84 to 97°]", "S1, S2 and S4": "2 Sc at 2.65 Å and 3 La at 2.86 to 3.10 Å", "S3": "2 Sc at 2.60 Å and 3 La (2 at 2.84 and 1 at 3.40 Å)", "S5": "1 Sc at 2.70 Å and 4 La (2 at 2.91 and 2 at 3.07 Å)", "S6": "1 Sc at 2.54 Å and 3 La (1 at 2.82 and 2 at 2.89 Å)", "S7": "2 Sc at 2.53 Å (134° apart) and 2 La at 2.88 Å"}, "shortest_distances_of_other_pairs_Å": {"La–Sc": 3.75, "La–La": 3.9, "Sc–Sc": 3.9}, "lowest_mixture_of_other_formulas": [{"formula": "La2S3", "space_group": "Pnma", "share_of_atoms": 0.556, "formation_energy_eV_per_atom": -2.517, "structure_is_from": "the Materials Project"}, {"formula": "Sc5S6", "space_group": "C2/m", "share_of_atoms": 0.306, "formation_energy_eV_per_atom": -2.213, "structure_is_from": "Alexandria"}, {"formula": "LaScS3", "space_group": "Pnma", "share_of_atoms": 0.139, "formation_energy_eV_per_atom": -2.393, "structure_is_from": "the Materials Project"}], "energy_above_that_mixture_meV_per_atom": 17}, "structure": {"cell": {"a": 12.622, "b": 3.897, "c": 11.829, "beta": 104.9}, "sites": [["La", "2a", 0, 0, 0], ["La", "2a", 0.1845, 0, 0.7528], ["La", "2a", 0.5787, 0, 0.3718], ["Sc", "2a", 0.7791, 0, 0.1595], ["Sc", "2a", 0.882, 0, 0.567], ["S", "2a", 0.1618, 0, 0.2193], ["S", "2a", 0.235, 0, 0.5203], ["S", "2a", 0.3935, 0, 0.1061], ["S", "2a", 0.5288, 0, 0.6147], ["S", "2a", 0.6481, 0, 0.9394], ["S", "2a", 0.8575, 0, 0.7735], ["S", "2a", 0.9084, 0, 0.3618]], "relaxed_in": "r²SCAN", "before_relaxation": {"source": "a guess, made by putting other elements into another crystal's structure, and relaxing or resizing it with learned potentials", "space_group": "Cm", "cell": {"a": 12.767, "b": 3.9, "c": 11.805, "beta": 104.74}, "sites": [["La", "2a", 0, 0, 0], ["La", "2a", 0.1821, 0, 0.7534], ["La", "2a", 0.5719, 0, 0.3716], ["Sc", "2a", 0.7736, 0, 0.1599], ["Sc", "2a", 0.8769, 0, 0.567], ["S", "2a", 0.1589, 0, 0.2192], ["S", "2a", 0.2315, 0, 0.5217], ["S", "2a", 0.3909, 0, 0.1057], ["S", "2a", 0.5245, 0, 0.6141], ["S", "2a", 0.6457, 0, 0.9405], ["S", "2a", 0.8536, 0, 0.7755], ["S", "2a", 0.904, 0, 0.3616]]}}, "notes_on_the_results": {"notes": ["Through its 6 S, La1 shares edges with 5 La and 3 Sc, and corners with 4 La (La–S–La 111 to 146°) and 3 Sc. Through its 7 S, La2 shares faces with 2 La, edges with 3 La and 3 Sc, and corners with 4 La and 4 Sc. Through its 8 S, La3 shares faces with 2 La, edges with 4 La and 6 Sc, and corners with 4 Sc. Through its 6 S, Sc1 shares edges with 6 La and 2 Sc, and corners with 6 La and 1 Sc (Sc–S–Sc 134°). Through its 6 S, Sc2 shares edges with 6 La and 2 Sc, and corners with 5 La and 1 Sc (Sc–S–Sc 134°).", "Learned potentials relaxed some other structures of this formula and put them higher, and DFT didn't calculate them, so one may still be lower. The nearest is in space group C2/m, and is estimated to lie about 20 meV per atom higher.", "The relaxed crystal is itself among the listed phases, one built by analogy with a form of Ho₃Sc₂S₇.", "No lower state came from starting with parallel spins."]}, "run_times": {"relaxation_and_ground_state": ["The learned potential PET-MAD, first guess at the structure, which DFT may not use (12 atoms): 16 s on 4 vCPUs (AMD EPYC).", "r²SCAN single point, 2 runs (12 atoms): 18 s (120 k-points, light settings) and 23 s (36 k-points, spin-polarised) on 4 vCPUs (AMD EPYC).", "r²SCAN single point, 3 runs (12 atoms): from 11 s (120 k-points, spin-polarised, light settings) to 20 s (400 k-points) on 16 vCPUs (AMD EPYC), summing to 45 s.", "r²SCAN relaxation (12 atoms, 150 k-points, 5 steps): 19 s on 16 vCPUs (AMD EPYC).", "r²SCAN single point with band energies (12 atoms, 160 k-points, bands at 277 k-points): 29 s on 16 vCPUs (AMD EPYC).", "Together these used 29 vCPU-minutes."]}}